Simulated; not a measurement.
{"formula": "Mo4Ni2C", "space_group": "Fd-3m", "property": "phonon spectrum", "method": {"name": "harmonic phonons by finite displacements in r²SCAN", "program": "The DFT code for the forces and phonopy 4.13 for the interpolation, with our own scripts for the force constants and sums", "known_error": "In our tests on crystals that r²SCAN makes metals without moments, the entropy at 298 K was typically 2% from the measured one and at worst 13% too low (13 crystals), the highest optical frequency at Γ, without any longitudinal shift, typically 4% and at worst 14% (14), and the zone's boundary wasn't tested."}, "notes": ["The force constants are from frozen waves at 3 distinct wavevectors, on a superlattice that is at least 15 Å across.", "The electrons are smeared by 0.15 eV, which weakens any anomaly that comes from the Fermi surface.", "The sums over the modes are given whether or not the crystal survives to each temperature, and leave out anharmonicity, thermal expansion and the electrons' part.", "The k-points can move a metal's low modes far: in our tests a denser mesh raised one by half in one metal, and made a large imaginary one real in another.", "An instability that the Fermi surface causes between the calculated wavevectors could be missed, as could a weak one to a uniform strain.", "The Debye temperature is that of a Debye spectrum with the same mean frequency, and can lie far from the usual one, which rests on the sound waves.", "The dispersion's lines are in the reciprocal axes of the conventional cell, and run from Γ up to the wave that doubles the primitive cell. A point with * is interpolated, which is least sure for the lowest branches, and can make a real mode imaginary."], "values": {"has_imaginary_modes": false, "highest_frequency_cm-1": 664, "optical_frequencies_at_gamma_cm-1": [109, 109, 109, 121, 121, 121, 122, 124, 124, 138, 138, 138, 138, 138, 145, 145, 145, 152, 152, 153, 153, 153, 155, 155, 155, 157, 157, 157, 163, 163, 163, 173, 188, 188, 188, 205, 205, 205, 206, 208, 208, 208, 216, 216, 216, 217, 217, 217, 237, 237, 237, 246, 246, 246, 247, 247, 247, 258, 258, 258, 260, 260, 260, 262, 262, 306, 313, 313, 313, 585, 585, 585, 601, 601, 601, 638, 653, 653, 653, 664, 664], "frequencies_at_zone_boundary_cm-1": {"L": [84, 84, 89, 89, 119, 119, 121, 121, 121, 122, 124, 124, 126, 128, 128, 132, 138, 138, 140, 142, 147, 147, 150, 151, 151, 152, 161, 168, 168, 168, 170, 172, 172, 174, 174, 176, 176, 187, 193, 193, 194, 199, 199, 199, 202, 216, 216, 216, 216, 217, 220, 234, 235, 235, 240, 240, 247, 247, 248, 248, 254, 254, 260, 260, 262, 262, 264, 264, 307, 313, 313, 317, 577, 592, 592, 613, 613, 614, 616, 616, 622, 646, 657, 657], "X": [87, 87, 93, 93, 116, 116, 119, 119, 125, 125, 126, 126, 134, 134, 134, 134, 137, 137, 144, 144, 145, 145, 153, 153, 154, 154, 160, 160, 166, 166, 167, 167, 172, 172, 182, 182, 191, 191, 194, 194, 199, 199, 201, 201, 204, 204, 211, 211, 221, 221, 223, 223, 233, 233, 235, 235, 245, 245, 246, 246, 258, 258, 260, 260, 261, 261, 268, 268, 313, 313, 313, 313, 592, 592, 608, 608, 614, 614, 619, 619, 626, 626, 654, 654]}, "dispersion_cm-1": {"(ζ, 0, 0)": {"ζ = 0": [0, 0, 0, 109, 109, 109, 121, 121, 121, 122, 124, 124, 138, 138, 138, 138, 138, 145, 145, 145, 152, 152, 153, 153, 153, 155, 155, 155, 157, 157, 157, 163, 163, 163, 173, 188, 188, 188, 205, 205, 205, 206, 208, 208, 208, 216, 216, 216, 217, 217, 217, 237, 237, 237, 246, 246, 246, 247, 247, 247, 258, 258, 258, 260, 260, 260, 262, 262, 306, 313, 313, 313, 585, 585, 585, 601, 601, 601, 638, 653, 653, 653, 664, 664], "ζ = 1/2*": [50, 50, 98, 113, 113, 116, 120, 120, 120, 121, 122, 126, 128, 128, 135, 136, 138, 138, 140, 140, 151, 151, 151, 152, 152, 154, 160, 161, 161, 161, 162, 164, 170, 171, 171, 186, 186, 189, 199, 199, 200, 201, 202, 205, 205, 213, 213, 213, 218, 221, 221, 234, 236, 236, 238, 245, 246, 246, 247, 252, 253, 256, 258, 258, 261, 262, 265, 265, 309, 313, 313, 314, 586, 589, 589, 601, 603, 603, 632, 643, 643, 646, 651, 660], "ζ = 1": [87, 87, 93, 93, 116, 116, 119, 119, 125, 125, 126, 126, 134, 134, 134, 134, 137, 137, 144, 144, 145, 145, 153, 153, 154, 154, 160, 160, 166, 166, 167, 167, 172, 172, 182, 182, 191, 191, 194, 194, 199, 199, 201, 201, 204, 204, 211, 211, 221, 221, 223, 223, 233, 233, 235, 235, 245, 245, 246, 246, 258, 258, 260, 260, 261, 261, 268, 268, 313, 313, 313, 313, 592, 592, 608, 608, 614, 614, 619, 619, 626, 626, 654, 654]}, "(ζ, ζ, 0)": {"ζ = 0": [0, 0, 0, 109, 109, 109, 121, 121, 121, 122, 124, 124, 138, 138, 138, 138, 138, 145, 145, 145, 152, 152, 153, 153, 153, 155, 155, 155, 157, 157, 157, 163, 163, 163, 173, 188, 188, 188, 205, 205, 205, 206, 208, 208, 208, 216, 216, 216, 217, 217, 217, 237, 237, 237, 246, 246, 246, 247, 247, 247, 258, 258, 258, 260, 260, 260, 262, 262, 306, 313, 313, 313, 585, 585, 585, 601, 601, 601, 638, 653, 653, 653, 664, 664], "ζ = 1/2*": [68, 74, 107, 111, 112, 114, 116, 119, 119, 121, 124, 126, 127, 128, 130, 134, 135, 139, 141, 146, 147, 148, 151, 152, 152, 157, 158, 159, 165, 165, 168, 170, 173, 175, 176, 180, 180, 192, 192, 194, 197, 197, 201, 204, 207, 209, 212, 215, 217, 219, 219, 234, 235, 237, 237, 243, 245, 246, 246, 248, 255, 257, 259, 261, 262, 262, 264, 265, 309, 313, 314, 315, 582, 594, 595, 598, 602, 616, 617, 634, 640, 643, 647, 656], "ζ = 1": [87, 87, 93, 93, 116, 116, 119, 119, 125, 125, 126, 126, 134, 134, 134, 134, 137, 137, 144, 144, 145, 145, 153, 153, 154, 154, 160, 160, 166, 166, 167, 167, 172, 172, 182, 182, 191, 191, 194, 194, 199, 199, 201, 201, 204, 204, 211, 211, 221, 221, 223, 223, 233, 233, 235, 235, 245, 245, 246, 246, 258, 258, 260, 260, 261, 261, 268, 268, 313, 313, 313, 313, 592, 592, 608, 608, 614, 614, 619, 619, 626, 626, 654, 654]}, "(ζ, ζ, ζ)": {"ζ = 0": [0, 0, 0, 109, 109, 109, 121, 121, 121, 122, 124, 124, 138, 138, 138, 138, 138, 145, 145, 145, 152, 152, 153, 153, 153, 155, 155, 155, 157, 157, 157, 163, 163, 163, 173, 188, 188, 188, 205, 205, 205, 206, 208, 208, 208, 216, 216, 216, 217, 217, 217, 237, 237, 237, 246, 246, 246, 247, 247, 247, 258, 258, 258, 260, 260, 260, 262, 262, 306, 313, 313, 313, 585, 585, 585, 601, 601, 601, 638, 653, 653, 653, 664, 664], "ζ = 1/4*": [46, 46, 83, 114, 114, 115, 118, 118, 121, 123, 123, 126, 126, 126, 133, 133, 141, 143, 143, 144, 146, 151, 151, 153, 153, 154, 155, 155, 164, 164, 164, 167, 170, 170, 172, 186, 186, 190, 195, 200, 200, 203, 203, 204, 206, 213, 213, 216, 218, 220, 220, 236, 236, 236, 242, 242, 246, 247, 252, 252, 252, 256, 259, 259, 260, 260, 263, 263, 307, 313, 313, 315, 581, 590, 590, 599, 599, 605, 633, 643, 643, 649, 659, 659], "ζ = 1/2": [84, 84, 89, 89, 119, 119, 121, 121, 121, 122, 124, 124, 126, 128, 128, 132, 138, 138, 140, 142, 147, 147, 150, 151, 151, 152, 161, 168, 168, 168, 170, 172, 172, 174, 174, 176, 176, 187, 193, 193, 194, 199, 199, 199, 202, 216, 216, 216, 216, 217, 220, 234, 235, 235, 240, 240, 247, 247, 248, 248, 254, 254, 260, 260, 262, 262, 264, 264, 307, 313, 313, 317, 577, 592, 592, 613, 613, 614, 616, 616, 622, 646, 657, 657]}}, "density_of_states": {"bin_width_cm-1": 40, "percent_of_modes": [0, 1, 8, 23, 18, 16, 15, 5, 0, 0, 0, 0, 0, 0, 4, 7, 4]}, "mean_frequency_cm-1": 250, "mean_frequency_by_element_cm-1": {"Mo": 182, "Ni": 213, "C": 594}, "debye_temperature_of_the_mean_frequency_K": 479, "widest_gap_cm-1": 260, "branch_groups": [{"branches": 68, "range_cm-1": [0, 268], "kinetic_energy_percent": {"Mo": 66, "Ni": 33}}, {"branches": 4, "range_cm-1": [306, 317], "kinetic_energy_percent": {"Mo": 59, "Ni": 41}}, {"branches": 12, "range_cm-1": [577, 664], "kinetic_energy_percent": {"C": 94}}], "zero_point_energy_meV_per_atom": 46.4, "vibrational_free_energy_meV_per_atom": {"50 K": 46, "100 K": 44, "200 K": 31, "298 K": 8, "600 K": -101, "1000 K": -304}, "vibrational_entropy_J_per_K_mol_atoms": {"50 K": 1.4, "100 K": 7.0, "200 K": 18.0, "298 K": 26.1, "600 K": 42.2, "1000 K": 54.6}, "isochoric_heat_capacity_J_per_K_mol_atoms": {"50 K": 4.1, "100 K": 12.2, "200 K": 19.1, "298 K": 21.6, "600 K": 24.0, "1000 K": 24.6}, "isochoric_specific_heat_at_298_K_J_per_g_K": 0.295, "mean_on_site_force_constant_N_per_m": {"Mo": 219, "Ni": 169, "C": 258}, "rms_displacement_along_one_axis_at_298_K_Å": {"Mo": 0.06, "Ni": 0.065, "C": 0.065}, "rms_displacement_along_one_axis_at_0_K_Å": {"Mo": 0.033, "Ni": 0.039, "C": 0.052}}, "structure": {"origin_choice": 2, "cell": {"a": 11.235}, "sites": [["Mo", "16c", 0, 0, 0], ["Mo", "48f", 0.4353, 0.125, 0.125], ["Ni", "32e", 0.2073, 0.2073, 0.2073], ["C", "16d", 0.5, 0.5, 0.5]], "relaxed_in": "r²SCAN", "starting_structure": "a calculated one from the Materials Project"}, "ground_state": {"method": "r²SCAN", "program": "dft", "energy_above_hull_meV_per_atom": 0, "magnetic_order": "none"}, "notes_on_the_results": {"notes": ["The zone's boundary is listed only where a wave doubles the cell. The softest mode there has 69% of its kinetic energy on Mo and 30% on Ni, and moves the atoms mostly across the wavevector."]}, "run_times": {"this_property": ["r²SCAN single point, 26 runs: from 15 s (28 atoms, 8×8×8 k-mesh) to 14 min (56 atoms, 256 k-points) on 16 vCPUs, summing to 2.7 h.", "phonopy, phonon spectrum and thermal properties from given force constants (28 atoms): 2 s on 4 vCPUs (AMD EPYC).", "phonopy, phonon density of states from given force constants (28 atoms): 2 s on 4 vCPUs (AMD EPYC).", "phonopy, phonon dispersion from given force constants (28 atoms): 2 s on 4 vCPUs (AMD EPYC).", "Together these used 44 vCPU-hours."]}}